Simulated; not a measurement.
{"formula": "CoAuF5", "space_group": "C2/c", "property": "effective masses", "method": {"name": "r²SCAN+U without spin–orbit coupling or phonons, as the bare bands' conductivity masses, averaged over each edge's carriers at 300 K", "program": "The DFT code and BoltzTraP2 26.3.1"}, "notes": ["A carrier's mass is the harmonic mean over directions.", "The distance to the next band is the least at one k-point, among the states within 0.1 eV of the edge.", "Spin–orbit coupling on its heavy atoms can change the masses markedly.", "The moments are held in their order, which a real crystal may have lost at 300 K. Another order, even of nearly the same energy, can halve or double a heavy mass.", "Values are capped at 50 mₑ. A heavier mass is only rough, and the interpolation's noise can make it far too light.", "These masses can depend strongly on the U, and with the same U two codes differed by a quarter in one of our tests. Real carriers in such a crystal may hop as small polarons, which are left out.", "Coordinates of k are in the reciprocal axes of the conventional cell.", "The remaining notes are on the crystal's structure and ground state.", "In our tests on five chlorides and bromides, the gap in r²SCAN with a U was up to 1.5 eV too narrow. We have tested no fluoride, whose gap may be several eV too narrow.", "r²SCAN+U can choose the wrong magnetic order, or give one to a crystal that really has none."], "caution": "Some of these results are doubtful; see the notes after them.", "values": {"electron_mass_mₑ": 5.9, "electron_masses_by_direction_mₑ": {"along b": 3.1, "at 3° from a": 5.7, "at 3° from the normal to the ab plane": "over 50"}, "electron_density_of_states_mass_mₑ": 8.5, "effective_density_of_conduction_states_at_300_K_per_cm3": 6.2e+20, "conduction_bottom_at": "zone-boundary point k = (0, 1, 0)", "distance_to_the_next_conduction_band_of_its_spin_eV": 0.06, "hole_mass_mₑ": 12, "hole_masses_by_direction_mₑ": {"at 5° from c": 5.1, "at 5° from the normal to the bc plane": 30, "along b": 42}, "hole_density_of_states_mass_mₑ": 17, "effective_density_of_valence_states_at_300_K_per_cm3": 1.8e+21, "valence_top_at": "near k = (0.44, 0.11, 0.02)", "distance_to_the_next_valence_band_of_its_spin_eV": 0.18}, "structure": {"cell": {"a": 7.234, "b": 7.586, "c": 7.631, "beta": 109.59}, "sites": [["Co", "4a", 0, 0, 0], ["Au", "4b", 0, 0.5, 0], ["F", "4e", 0, 0.0536, 0.25], ["F", "8f", 0.0487, 0.2568, 0.9499], ["F", "8f", 0.2034, 0.4355, 0.3969]], "relaxed_in": "r²SCAN+U (U = 2.3 eV on Co)", "starting_structure": "a guess, made by putting other elements into another crystal's structure, and relaxing or resizing it with learned potentials"}, "ground_state": {"method": "r²SCAN+U", "program": "dft", "energy_above_hull_meV_per_atom": 17, "magnetic_order": "antiferromagnetic"}, "notes_on_the_results": {"notes": ["Electrons, whose edge lies at the zone-boundary point k = (0, 1, 0): 3.12 mₑ along b, 5.65 at 3° from a and 130 at 3° from the normal to the ab plane, with a harmonic mean of 5.94. Their density-of-states mass, with all bands and valleys, is 8.49 mₑ. At the edge's own wavevector, the next band of its spin lies 0.21 eV higher. Among the states within 0.1 eV of the edge, that vertical distance falls to about 0.06 eV.", "The gap of these bands, 1.19 eV, is well under HSE06's, 2.06, but HSE06 can overstate the gaps of such compounds, so either may be the nearer."], "on_the_method": {"known_error": "We have no test on magnets or on bands as narrow as its electrons' and holes', whose masses depend strongly on the functional and the U, and whose real carriers often hop as small polarons."}}, "run_times": {"this_property": ["r²SCAN+U single point with band energies, 5 runs (14 atoms, 192 k-points, spin-polarised): from 19 s (bands at 2 k-points) to 70 s (bands at 305 k-points) on 16 vCPUs (AMD EPYC), summing to 3.6 min.", "BoltzTraP2, band interpolation and Boltzmann transport (14 atoms, 8 bands, 417 irreducible k-points): 7 s on 4 vCPUs (AMD EPYC).", "Together these used 58 vCPU-minutes."]}}